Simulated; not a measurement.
{"formula": "MgFeInO4", "space_group": "Imma", "property": "magnetocrystalline anisotropy and orbital moments", "method": {"name": "r²SCAN with spin–orbit coupling, in the projected form, by second variation", "program": "dft", "known_error": "On insulators with first-row d³ or high-spin d⁵ ions in our tests, it missed the measured anisotropy by up to 0.35 meV per magnetic atom. On eight of those in the DFT code, second variation missed by up to 0.13 meV, which was half of that crystal's measured value, and gave the wrong sign for one with a tiny anisotropy. r²SCAN has no unique form for spins that can tilt. On 60 random magnets with small cells, in the DFT code but with older PAW data and coarser k-meshes, the spin–orbit part in its multicollinear form, which we trust less, differed from the projected form's by a median of 21%, and had the other sign for 6. In the projected form, second variation came within 10% of self-consistent runs for 56 of the 58 of those that had both."}, "notes": ["In the calculated order, spins are opposed in all of the Fe–Fe pairs at 3.68 Å and in none at 3.81 Å. The real crystal's pattern can be another.", "The anisotropy is for 0 K, and includes the dipolar energy. We haven't tested the orbital moments against measurements.", "An element's sites are numbered as they come in the structure.", "The remaining notes are on the crystal's structure and ground state.", "In our tests on oxides, the gap in r²SCAN with a U missed measured ones by 0.5 eV on average, and was about as often too wide as too narrow.", "r²SCAN+U can choose the wrong magnetic order, or give one to a crystal that really has none."], "caution": "Some of these results are doubtful; see the notes after them.", "structure": {"cell": {"a": 6.074, "b": 6.185, "c": 8.61}, "sites": [["Mg", "4c", 0.25, 0.25, 0.25], ["Fe", "4e", 0, 0.25, 0.6294], ["In", "4a", 0, 0, 0], ["O", "8h", 0, 0.0105, 0.2498], ["O", "8i", 0.2479, 0.25, 0.0069]], "relaxed_in": "r²SCAN+U (U = 2.5 eV on Fe)", "starting_structure": "a calculated one from the Alexandria database"}, "values": {"anisotropy_constant_MJ_per_m3": 0.074, "anisotropy_energy_meV_per_magnetic_atom": 0.037, "easy_axis": "b", "hard_axis": "a", "direction_is_clear_of_the_known_error": false, "orbital_moments_μB": {"spins along b": {"Fe": 0.015}, "spins along c": {"Fe": 0.016}}}, "ground_state": {"method": "r²SCAN+U", "program": "dft", "energy_above_hull_meV_per_atom": 54, "magnetic_order": "antiferromagnetic"}, "notes_on_the_results": {"notes": ["Spin–orbit coupling is added to the collinear state by second variation. In r²SCAN the spin moments within atomic spheres are Fe ±3.76, O1 ±0.17, O2 ±0.14 μB. This calculation leaves out the U, so its moments and gap differ from the ground state's. Without spin–orbit coupling, and on a rough k-mesh, the gap is about 2.4 eV.", "The easiest direction comes out as b. Spins along c cost 0.0373 meV per magnetic atom more, and along a, the hardest, 0.0667. The barrier between the first two is K = 0.074 MJ/m³. K is less than semilocal functionals usually miss by in an insulator, so which direction is easier isn't settled.", "In meV per magnetic atom, the energy along c less that along b is made of −0.023 from spin–orbit coupling in second variation and +0.060 from the dipolar fields between the atoms (without a sample's shape). Half the change in each element's spin–orbit energy is Mg +0.000, Fe −0.023, In +0.007, O −0.007. That splits what two elements cause together equally between them, and would add up to the first part if second order were exact.", "Orbital moments are means over a site's atoms, projected on orthogonalised (Löwdin) atomic orbitals, in second variation, and positive where parallel to the atom's spin.", "The dipolar part is summed over the spin density of the run without spin–orbit coupling. It leaves out each atom's field on itself, taking an atom to be all the points that lie nearest to it. With touching spheres as the atoms, it would be +0.058 meV per magnetic atom, in place of +0.060.", "In its projected form, r²SCAN sees the spin density only along the direction that is being tested, so a tilt of the spins away from that direction has no exchange field.", "The finest k-mesh has 288 points, with a smearing of 0.05 eV. The directions are compared by their free energies at that smearing. The PAW data and the cutoff, of 594 eV, are the defaults of the DFT code."]}, "run_times": {"this_property": ["r²SCAN single point (28 atoms, 36 k-points, spin-polarised): 21 s on 4 vCPUs (Intel Xeon).", "NumPy and SciPy, dipolar sum over the spin density: 20 s on 4 vCPUs (Intel Xeon).", "r²SCAN single point with force-theorem magnetic anisotropy, continued from the converged state (28 atoms, 36 k-points, 288-point k-mesh for the non-self-consistent bands, spin-polarised): 5.2 min on 4 vCPUs (Intel Xeon).", "Together these used 24 vCPU-minutes."]}}